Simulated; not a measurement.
{"fragment": "CH3OH", "formula": "CH4O", "covered_by": "cod*, 2 in the cell, or 1.3 a nm²", "abbreviations": {"cod": "1,5-cyclooctadiene, C8H12"}, "face": "Ru(0001)", "about": "Part of a network of reactions for the thermal atomic layer deposition of Ru on itself. The slab was cut from the crystal at rev-vdW-DF2's lattice (a = 2.711, c = 4.276 Å), and is 6.4 Å thick, with its lowest 50% of atoms held. In rev-vdW-DF2's tests of this slab with Cl, CO and an adatom, a finer k-mesh than the energies' moved an energy of adsorption by up to 0.01 eV (0.5%), a wider cell (where the site was the same) by 0.01 eV (0.6%), and more held layers by 0.07 eV (3.3%), where the percentages are of those energies' mean size.", "method": "Plane-wave PAW DFT in our DFT code. rev-vdW-DF2 made the structures and vibrations, from starts that learned potentials proposed, and r²SCAN+rVV10, optB88-vdW and RPBE are single points on those structures. optB88-vdW is close kin to rev-vdW-DF2, so their agreement shows little. RPBE has no dispersion, so it binds large fragments too weakly, to the slab and to each other. A star marks what is adsorbed. Energies are electronic, with no zero-point energy unless they say so. PET-MAD ran with D3 dispersion. The slab is Ru100, with its lowest 50 atoms held, in a cell of 1.59 nm² by 25 Å, with a dipole correction. Its k-mesh is 2×2 shifted for structures and 3×3 shifted for energies, which are extrapolated from a Gaussian smearing of 0.2 eV. Each energy had a search for lower electronic states. rev-vdW-DF2's also tested for a magnet, and the other methods have spin only where it found one. In a bond or a structure the slab's atoms are marked (s) and the layer's (l), and z is from the slab's highest atom under the layer alone. Atoms count as bonded within 1.22 times the sum of their covalent radii plus 0.1 Å, and hollows of different stacking aren't told apart. Wavenumbers are with the slab held still, so by the reduced mass the stretch of a bond to one of its atoms is too low, by up to about half where that atom is much the lighter. The layer is held still too, so the stretch of a heavy atom's bond to one of its light atoms can be several times too low. The layer's copies are spectators, and whatever the equation names is added to them. Every structure has that same count, which stay whole on the slab but are arranged anew, and its energy is taken against the layer alone, as its own search arranged it, which needn't be the lowest way. What is added can squeeze the spectators into the rest of a small cell, which can cost more than on a wide face at this coverage. Only a metal atom that is added, bare or in a complex, may bond to spectators, and not if one of its ligands is their like. Any other bond to one counts as another species, and so as another step. Whether such a layer would form, or last at a process's temperature, isn't tested here.", "the_layer_alone_in_rev-vdW-DF2": {"copies_by_their_bonds": {"C to 2 Ru (×4); H to 1 Ru (×4)": 1, "C to 1 Ru (×4); H to 1 Ru (×2)": 1}}, "known_errors": ["Against 9 binding energies of H, O and small molecules on Ru, Rh and Ir, derived from measurements, the mean absolute error was 0.33 eV (29% of the mean size) in rev-vdW-DF2, 0.49 (43%) in r²SCAN+rVV10, 0.33 (29%) in optB88-vdW and 0.29 (25%) in RPBE. In rev-vdW-DF2, all of them were too strong. RPBE's error is mostly that of NH₃ and two alkanes, which it binds too weakly or not at all. In rev-vdW-DF2, 7 differences between them of over 0.2 eV (0.61 on average) were 25% off, and 100% had the right sign. So rev-vdW-DF2 missed our pass mark (0.2 eV and 25%, with differences under 50% off and 85% right in sign). Trends between faces are barely tested. No measured case had a halogen, a precursor or a large ligand, or was on Mo or a compound.", "That check is of clean faces. Among spectators only two values were checked, water's binding among O on Ru and CO's barrier to burning among O on Rh (with 0.44 of a layer, against the measured 0.5), and the mean absolute error was 0.18 eV (20% of the mean size) in rev-vdW-DF2, 0.33 (37%) in r²SCAN+rVV10, 0.18 (21%) in optB88-vdW and 0.27 (30%) in RPBE. These are too few for a pass.", "A lower arrangement may exist. A fragment that is no step's reactant has seldom had such a start.", "Of 161 random states and tops on covered faces, a search twice as long from another seed found one lower by over 0.1 eV for 29 (18%), by 1.12 eV at most, and only a higher one for 25. It found one for 1 of the 2 that had none.", "In 14 random cases with no spin in the narrower cells, VASP's r²SCAN+rVV10 gave the saddles' heights over their two ends within 0.008 eV of this program's on average (1.0% of their mean size), and 0.04 eV at worst."], "search": "The learned potential PET-MAD relaxed 73 starts, and then 32 changes to the lowest. Another learned potential relaxed the lowest again. DFT relaxed 4 of the proposed structures.", "reaction": "CH3OH(g) → CH3OH*", "its_energy_eV": {"covered": {"rev-vdW-DF2": -0.61, "r²SCAN+rVV10": -0.74, "optB88-vdW": -0.66, "RPBE": 0.03, "range": "0.77 eV, 151% of their mean size (0.13 eV without RPBE)", "signs": "too near zero to tell"}, "clean": {"rev-vdW-DF2": -0.76, "r²SCAN+rVV10": -0.92, "optB88-vdW": -0.78, "RPBE": -0.12}}, "rise_from_the_clean_face_eV": {"rev-vdW-DF2": 0.15, "r²SCAN+rVV10": 0.17, "optB88-vdW": 0.13, "RPBE": 0.16, "range": "0.04 eV, 26% of their mean size (0.04 eV without RPBE)", "signs": "agree"}, "in_rev-vdW-DF2": {"bonded": "O to 1 Ru", "bonded_on_the_clean_face": "O to 1 Ru", "bonds_to_the_slab_Å": {"O5–Ru(s)": [2.3]}, "own_bonds_Å": {"C1–H2": 1.1, "C1–H3": 1.1, "C1–H4": 1.1, "C1–O5": 1.45, "O5–H6": 0.99}, "bader_charge_e": -0.03, "bader_charges_e": {"C1": 0.44, "H2": 0.02, "H3": 0.01, "H4": 0.03, "O5": -1.06, "H6": 0.54}, "work_function_eV": {"the_layer_alone": 3.68, "with_it": 3.43}, "wavenumbers_cm-1": "58 71 85 162 183 246 511 953 1029 1123 1281 1399 1421 1433 2904 2979 3025 3415", "to_the_nearest_spectators_Å": ["H4–H(l) 3.06", "O5–H(l) 3.16"], "structure_Å": "C1 0.00 0.00 2.67; H2 -0.90 0.55 2.34; H3 -0.09 -0.31 3.72; H4 0.88 0.64 2.54; O5 0.22 -1.17 1.84; H6 -0.59 -1.73 1.84; Ru(s) 0.26 -0.98 -0.45; H(l) 3.35 2.41 2.91; H(l) 2.82 -2.96 1.90"}, "notes": ["Some of the clean face's values are from a cell of another width."], "run_times": ["a search for a fragment's layers with the learned potential PET-MAD (260 atoms): 7,534 s on 16 vCPUs (AMD EPYC).", "anneals by molecular dynamics, and relaxations with a learned potential, and not DFT (140 atoms): 61 s on one shared H100.", "relaxations with a learned potential, and not DFT, 2 runs (140 to 146 atoms): 1 to 3 s each on one shared H100.", "rev-vdW-DF2 relaxation of a slab in our DFT code, 8 runs (140 to 146 atoms): 224 to 499 s each on 16 vCPUs (AMD EPYC, Intel Xeon).", "rev-vdW-DF2 single point on a slab in our DFT code, with a search for lower electronic states, 3 runs (140 to 146 atoms): 154 to 1,228 s each on 16 vCPUs (AMD EPYC, Intel Xeon).", "a search for a fragment's poses with the learned potential PET-MAD (106 atoms): 218 s on 16 vCPUs (AMD EPYC).", "a search for a fragment's poses among spectators with the learned potential PET-MAD (146 atoms): 580 s on 16 vCPUs (Intel Xeon).", "r²SCAN+rVV10 single point on a slab in our DFT code, with a search for lower electronic states, 2 runs (140 to 146 atoms): 619 to 776 s each on 16 vCPUs (AMD EPYC, Intel Xeon).", "optB88-vdW single point on a slab in our DFT code, with a search for lower electronic states, 2 runs (140 to 146 atoms): 155 to 165 s each on 16 vCPUs (AMD EPYC, Intel Xeon).", "RPBE single point on a slab in our DFT code, with a search for lower electronic states, 2 runs (140 to 146 atoms): 96 to 106 s each on 16 vCPUs (AMD EPYC).", "rev-vdW-DF2 force constants of an adsorbate by finite differences in our DFT code (146 atoms): 3,665 s on 16 vCPUs (Intel Xeon)."]}